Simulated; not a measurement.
{"title": "F• breaking the last Si–Si back bond of (*Si)SiF₃, on Si(111), with one H on each top Si atom", "sort": "a radical's attack on the last back bond", "process": "chemical etching, by neutral molecules or atoms in a vacuum, with no ions, light or solvent", "equation": "(*Si)SiF₃ + F(g) → *Si• + SiF₄(g)", "notation": "A star marks an atom that is bound to the rest of the solid, a dot a dangling bond, and (g) one molecule or atom in the gas.", "surface": "Si(111), with one H on each top Si atom. In place of one H, a further Si atom with F, F and F was bound to the surface.", "molecules": ["F, fluorine atom"], "series": [{"series": "A radical breaks one of a surface atom's bonds (the surface: Si(111), with one H on each top Si atom; the site: 1; the bond: to *Si (a back bond); the atom's end groups: F₃; the atom's bonds to the solid: 1; the atom that the radical attacks: the reacting one; the added atom: Si)", "what_changes": "the etchant", "here": "F"}, {"series": "A radical breaks one of a surface atom's bonds (the etchant: X; the surface: Si(111), with one H on each top Si atom; the site: 1; the bond: to *Si (a back bond); the atom's end groups: X₃; the atom's bonds to the solid: 1; the atom that the radical attacks: the reacting one; the added atom: Si)", "what_changes": "the halogen X", "here": "F"}], "method": {"slab": "The slab was cut from the bulk crystal, with 3 bilayers and an H-capped back. The lowest bilayer and its H are held. For this record DFT relaxed all but the 27 held atoms of the slab's 75 (Si₅₅H₁₇F₃), in a periodic cell of 11.53 by 11.53 Å at 120° (1.15 nm²) that is 27.5 Å high.", "dft": "Plane-wave PAW DFT, with a cutoff of 570 eV (around which the plane waves fade out), a 2×2 mesh of k-points shifted from Γ by 0.5 and 0.5 of a step, Gaussian smearing of 0.01 eV and a dipole correction. Each gas is one molecule in a box, at the same cutoff. Structures were converged on r²SCAN+rVV10's own forces, to 0.03 eV/Å unless a doubt says otherwise, by our optimiser, in which a learned potential only chooses the next point. Each energy is then a single point with a search for lower electronic states, magnetic ones included. The values in HSE06-D3(BJ), rev-vdW-DF2 and RPBE are such single points on r²SCAN+rVV10's structures, and not those methods' own minima or saddles. RPBE has no dispersion term, so can put a state that dispersion binds, as it does a large adsorbed molecule, far too high.", "search": "Paths were searched with the potential PET-MAD (PET-MAD-S 1.6, learned from r²SCAN without spin), with D3(BJ) added. From 1 choice of reacting atoms it relaxed 80 poses with the bonds half made, tried to climb from 2 of them to saddles, and drove the bonds from 10 other starts, and found 10 paths, repeats included. One of the lowest paths was then tried in DFT. A lower path, or another reaction altogether, may exist. Any barrier between the gas and the path's start wasn't searched for in DFT. Beside those counts, a second search from 22 new starts, with another learned potential, offered DFT one further path. Paths that begin after some other reaction were refused. The lowest product was also sought by a second search, from new starts.", "clusters": "A value “on a cluster” is the slab's in HSE06-D3(BJ), plus the named method's less HSE06-D3(BJ)'s on H9F4Si5, which is cut from each structure around the reacting atoms, with H on its 9 cut bonds. A gas is its own cluster. Those runs are the DFT code's, all-electron and scalar-relativistic, with the functionals in x2c-TZVPPall with added diffuse functions, and with no counterpoise correction. CCSD(T) is on restricted Hartree–Fock orbitals, with a frozen core and frozen natural orbitals, in x2c-TZVPPall, and MP2 adds the step to x2c-QZVPPall with diffuse functions, without extrapolating. Whatever the cluster leaves out, such as most of a molecule's binding by dispersion, stays the hybrid's. As a test of the cut, the change from r²SCAN+rVV10 to HSE06-D3(BJ) in the reaction energy differs by 0.02 eV between cluster and slab, or 1% of that value.", "zero_point_terms": "They are harmonic, from the vibrations of 9 atoms at and around the reacting bonds, with all the others held.", "warnings": "The optimiser's points go through the program's interface for dynamics, which can warn of a trajectory's energy whenever the search jumps to an unrelated structure. A real change of electronic state at a given structure shows against its single point, and is then listed as a doubt."}, "known_errors": ["For five abstractions of H from silanes and germane by H or Br atoms in the gas, whose measured activation energies are 0.03 to 0.22 eV, r²SCAN+rVV10 and HSE06-D3(BJ) gave no barrier, and CCSD(T) on r²SCAN+rVV10's paths was 67% too low, so all missed our mark. The highest step of one atom's removal didn't predict the measured activation energies of eight whole etches of Si and SiO₂, and missed our mark. Three of those, all by halogens or their atoms, had a stage for which no path to a stable product was found, and the other five were off by 0.8 eV on average (about 80%).", "In a random 44 steps with a whole barrier, a harder search from another seed moved that by a mean 0.04 eV (3%), and lowered no highest saddle by over 0.05 eV, but in two it found only a barrier 0.3 or 0.5 eV (5 or 48%) higher. Of eight with a partial or stray path, it lowered one by 1.05 eV (75% of those barriers' mean). Of 11 with no barrier, it gave a saddle in one. ", "Energies are electronic ones, extrapolated to no smearing, with no zero-point, thermal or entropy terms and no spin–orbit coupling. They hold for this slab and coverage, and the slab's size wasn't varied for this case."], "doubts": ["Semilocal DFT spreads an unpaired electron too widely, which usually lowers a radical's barriers, and can remove them.", "Some of these results are doubtful; see the notes after them."], "reacting_bonds": {"mechanism_searched": "The radical binds to the reacting Si atom, and the bond parts. An attack on the bond's other atom is another step.", "site_and_mechanism": "directly", "bonds_to_form": ["Si72–F76"], "bonds_to_break": ["Si72–Si46"]}, "outcome": "No barrier was found along this path. DFT followed it downhill to the reacted state. It starts 0.34 eV below the reactants apart, with the gas's nearest atom 3.7 Å from one of the surface's. The step's largest rise is from the path's end to the products apart.", "values": [{"quantity": "barrier from the path's start to its end", "definition": "No saddle was found, in r²SCAN+rVV10. The other methods didn't test that.", "eV": {"r²SCAN+rVV10": 0.0}}, {"quantity": "largest rise", "definition": "Each method's own largest rise from one state to a later one, between the reactants and the products, among the states that it calculated. In r²SCAN+rVV10 it's from the path's end to the products apart.", "eV": {"r²SCAN+rVV10": 0.22, "CCSD(T) on a cluster": 0.2, "HSE06-D3(BJ)": 0.27, "rev-vdW-DF2": 0.2, "RPBE": 0.0, "ωB97M-V on a cluster": 0.24}, "agreement": "The slab's 3 methods with dispersion span 0.07 eV, or 32% of r²SCAN+rVV10's value.", "zero_point_term_to_add_eV": {"r²SCAN+rVV10": -0.01}}, {"quantity": "reaction energy", "definition": "The energy of the products apart less that of the reactants apart. It's negative where the step releases energy. The surface after was relaxed from this path's end, and may not be in its lowest form.", "eV": {"r²SCAN+rVV10": -3.77, "CCSD(T) on a cluster": -3.74, "HSE06-D3(BJ)": -3.5, "rev-vdW-DF2": -3.82, "RPBE": -3.88, "ωB97M-V on a cluster": -3.62}, "agreement": "The slab's 3 methods with dispersion agree on the sign, and span 0.32 eV, or 8% of r²SCAN+rVV10's value. RPBE, without dispersion, has the same sign as r²SCAN+rVV10.", "zero_point_term_to_add_eV": {"r²SCAN+rVV10": 0.06}}, {"quantity": "reaction energy before anything leaves", "definition": "The energy of the path's end less that of the reactants apart.", "eV": {"r²SCAN+rVV10": -3.99, "CCSD(T) on a cluster": -3.95, "HSE06-D3(BJ)": -3.77, "rev-vdW-DF2": -4.03, "RPBE": -3.77, "ωB97M-V on a cluster": -3.85}, "agreement": "The slab's 3 methods with dispersion agree on the sign, and span 0.26 eV, or 7% of r²SCAN+rVV10's value. RPBE, without dispersion, has the same sign as r²SCAN+rVV10.", "zero_point_term_to_add_eV": {"r²SCAN+rVV10": 0.07}}, {"quantity": "desorption energy of what leaves", "definition": "The energy of the products apart less that of the path's end. It includes the surface's relaxation afterwards, and no barrier to it was searched for.", "eV": {"r²SCAN+rVV10": 0.22, "CCSD(T) on a cluster": 0.2, "HSE06-D3(BJ)": 0.27, "rev-vdW-DF2": 0.2, "RPBE": -0.11, "ωB97M-V on a cluster": 0.24}, "agreement": "The slab's 3 methods with dispersion agree on the sign, and span 0.07 eV, or 32% of r²SCAN+rVV10's value. RPBE, without dispersion, has the opposite sign to r²SCAN+rVV10.", "zero_point_term_to_add_eV": {"r²SCAN+rVV10": -0.01}}], "notes": ["A separate search over sites and conformers found no product of this equation alone that lies more than 0.05 eV below this path's."], "states": {"about": "All of these are r²SCAN+rVV10's, unless a key names another method. An atom's number is its place in the cell, and a bonded neighbour is any atom within about 1.3 times the sum of the covalent radii, which at a saddle can be a mere contact. Energies count from the surface before the step, with any arriving gas far away. Bader's charges are left out where their basins were doubtful, and on a slab with covalent bonds between like atoms, where their signs can mislead. Löwdin's are on another scale, and are too positive by the electrons that their orbitals miss, as their mean shows. Atoms' moments are Hirshfeld's. A slab's gap and edges are those of the whole thin slab at its k-points, surface states and underside included, so they aren't the material's own. Those points omit Γ, so they can overstate even the slab's gap, and serve only to compare states. Where a molecule has no bound empty level, its LUMO is a state of its box. The dipole is the whole cell's, and is positive where its positive end is on top.", "in_order": [{"state": "the surface before the step", "is": "a minimum", "lengths_Å": {"Si72–Si46": 2.32}, "bonded_neighbours_Å": {"Si46": "Si72 2.32, Si37 2.35, Si45 2.35, Si43 2.35", "Si72": "F75 1.58, F73 1.58, F74 1.58, Si46 2.32"}, "loewdin_charges_e": {"Si46": -0.08, "Si72": 1.71, "mean of all atoms": 0.04}, "gap_eV": {"r²SCAN+rVV10": 1.42, "HSE06-D3(BJ)": 1.85}, "band_edges_from_the_vacuum_eV": {"r²SCAN+rVV10": {"highest_filled": -5.47, "lowest_empty": -4.05}, "HSE06-D3(BJ)": {"highest_filled": -5.73, "lowest_empty": -3.88}}, "dipole_e_Å": -0.27}, {"state": "the arriving gas", "is": "an atom of F", "bonded_neighbours_Å": {"F76": "none"}, "loewdin_charges_e": {"F76": 0.0, "mean of all atoms": 0.0}, "moments_muB": {"molecule": 1.0, "F76": 1.0}}, {"state": "the path's start", "is": "no minimum, but the point from which DFT's free relaxation began, as the potential's search placed it", "energy_eV": -0.34, "lengths_Å": {"Si72–F76": 4.04, "Si72–Si46": 2.33}}, {"state": "the path's end", "is": "a minimum", "energy_eV": -3.99, "lengths_Å": {"Si72–F76": 1.56, "Si72–Si46": 3.63}, "bonded_neighbours_Å": {"Si46": "Si37 2.32, Si45 2.32, Si43 2.32", "Si72": "F76 1.56, F73 1.56, F75 1.56, F74 1.56", "F76": "Si72 1.56"}, "loewdin_charges_e": {"Si46": 0.01, "Si72": 2.15, "F76": -0.47, "mean of all atoms": 0.04}, "moments_muB": {"cell": 1.0, "Si46": 0.54}, "gap_eV": {"r²SCAN+rVV10": 1.08, "HSE06-D3(BJ)": 1.47}, "dipole_e_Å": -0.02}, {"state": "the surface after the step", "is": "a minimum", "bonded_neighbours_Å": {"Si46": "Si45 2.33, Si37 2.33, Si43 2.33"}, "loewdin_charges_e": {"Si46": 0.03, "mean of all atoms": 0.04}, "moments_muB": {"cell": 1.0, "Si46": 0.6}, "gap_eV": {"r²SCAN+rVV10": 1.1, "HSE06-D3(BJ)": 1.48}, "band_edges_from_the_vacuum_eV": {"r²SCAN+rVV10": {"highest_filled": -5.05, "lowest_empty": -3.95}, "HSE06-D3(BJ)": {"highest_filled": -5.28, "lowest_empty": -3.79}}, "dipole_e_Å": -0.01}, {"state": "the leaving gas", "is": "a molecule of SiF₄", "lengths_Å": {"Si72–F76": 1.56}, "bonded_neighbours_Å": {"Si72": "F75 1.56, F76 1.56, F74 1.56, F73 1.56", "F76": "Si72 1.56"}, "loewdin_charges_e": {"Si72": 2.19, "F76": -0.47, "mean of all atoms": 0.06}, "homo_lumo_gap_eV": {"r²SCAN+rVV10": 10.51, "HSE06-D3(BJ)": 11.53}}]}, "structures": {"about": "Positions in Å of the reacting groups and the atoms that hold them, with the vacuum along +z. The minima and saddles are r²SCAN+rVV10's. The slab is periodic in its plane, so two bonded atoms may be printed a cell apart.", "the path's start": "Si37 5.78 5.55 13.77; Si43 1.92 5.55 13.78; Si45 3.85 2.21 13.77; Si46 3.85 4.43 14.52; Si72 3.85 4.38 16.85; F73 5.12 3.62 17.37; F74 3.85 5.84 17.44; F75 2.56 3.63 17.37; F76 3.80 4.41 20.89", "the path's end": "Si37 5.78 5.56 13.77; Si43 1.91 5.56 13.77; Si45 3.85 2.20 13.77; Si46 3.85 4.44 14.41; Si72 3.84 4.43 18.04; F73 5.12 3.68 17.54; F74 3.85 5.91 17.54; F75 2.55 3.70 17.53; F76 3.83 4.43 19.60"}, "notes_on_the_results": {"doubts": ["The program warned of the electronic state or energy of the path's end (changed spin)."]}, "run_times": ["relaxations with the learned potential PET-MAD and D3(BJ) (75 atoms): 60 s on 8 vCPUs (AMD EPYC).", "r²SCAN+rVV10 relaxation, with the learned potential PET-MAD choosing the steps, 6 runs (71 to 76 atoms): 26 to 3,209 s each on 16 vCPUs (AMD EPYC, Intel Xeon).", "r²SCAN+rVV10 single point, with a search for lower electronic states, 8 runs (71 to 76 atoms): 44 to 3,151 s each on 16 vCPUs (AMD EPYC, Intel Xeon).", "search for the step's paths with the learned potential PET-MAD and D3(BJ) (76 atoms): 238 s on 16 vCPUs (AMD EPYC).", "starts for a second search with the learned potential PET-MAD and D3(BJ) (76 atoms): 96 s on 8 vCPUs (AMD EPYC).", "searches for saddles and their ends with a learned potential, and not DFT (76 atoms): 125 s on one shared H100.", "single points on a second search's paths with the learned potential PET-MAD and D3(BJ) (76 atoms): 51 s on 4 vCPUs (Intel Xeon).", "r²SCAN+rVV10 relaxation of a molecule in the DFT code, with the learned potential PET-MAD choosing the steps, 3 runs (1 to 5 atoms): 19 to 74 s each on 8 vCPUs (AMD EPYC, Intel Xeon).", "r²SCAN+rVV10 single point of a molecule in the DFT code, with a search for lower electronic states, 3 runs (1 to 5 atoms): 20 to 42 s each on 8 vCPUs (AMD EPYC, AMD EPYC 9755).", "r²SCAN+rVV10 search for saddles and their ends in the DFT code, with the learned potential PET-MAD choosing the steps (76 atoms): 12,635 s on 16 vCPUs (Intel Xeon).", "search for the lowest product with the learned potential PET-MAD and D3(BJ) (76 atoms): 63 s on 16 vCPUs (AMD EPYC).", "first guesses at the step's saddles with the learned potential PET-MAD and D3(BJ) (76 atoms): 100 s on 16 vCPUs (AMD EPYC).", "relaxations with a learned potential, and not DFT (71 atoms): 3 s on one shared H100.", "checks of the proposed structures with the learned potential PET-MAD and D3(BJ) (76 atoms): 30 s on 8 vCPUs (AMD EPYC).", "rev-vdW-DF2 single point of a molecule in the DFT code, with a search for lower electronic states, 2 runs (1 to 5 atoms): 17 s each on 8 vCPUs (AMD EPYC).", "RPBE single point of a molecule in the DFT code, with a search for lower electronic states, 2 runs (1 to 5 atoms): 8 to 10 s each on 8 vCPUs (AMD EPYC).", "HSE06-D3(BJ) single point of a molecule in the DFT code, with a search for lower electronic states, 2 runs (1 to 5 atoms): 10 to 16 s each on 8 vCPUs (AMD EPYC).", "rev-vdW-DF2 single point, with a search for lower electronic states (75 atoms): 37 s on 16 vCPUs (AMD EPYC).", "RPBE single point, with a search for lower electronic states (75 atoms): 41 s on 16 vCPUs (AMD EPYC).", "HSE06-D3(BJ) single point, with a search for lower electronic states (75 atoms): 17 s on one H100.", "rev-vdW-DF2 single points on 2 structures in the DFT code, with a search for lower electronic states (76 atoms): 202 s on 16 vCPUs (Intel Xeon 6975P-C).", "RPBE single points on 2 structures in the DFT code, with a search for lower electronic states (76 atoms): 225 s on 16 vCPUs (Intel Xeon).", "HSE06-D3(BJ) single points on 2 structures in the DFT code, with a search for lower electronic states (76 atoms): 27 s on one H100.", "r²SCAN+rVV10 force constants by finite differences in the DFT code, 3 runs (71 to 76 atoms): 305 to 1,699 s each on 16 vCPUs (AMD EPYC, AMD EPYC 9755).", "r²SCAN+rVV10 force constants by finite differences in the DFT code, 2 runs (1 to 5 atoms): 24 to 86 s each on 8 vCPUs (AMD EPYC).", "single points of a molecule or a capped cluster in HSE06-D3(BJ), ωB97M-V, r²SCAN+rVV10, in a triple-zeta basis, in the DFT code, 5 runs (1 to 18 atoms): 3 to 52 s each on 8 vCPUs (AMD EPYC, Intel Xeon).", "CCSD(T) of a molecule or a capped cluster in a triple-zeta basis, with MP2 in a quadruple-zeta one, in the DFT code, 2 runs (17 to 18 atoms): 46 to 353 s each on 16 vCPUs (AMD EPYC, AMD EPYC 9755).", "CCSD(T) of a molecule or a capped cluster in a triple-zeta basis, with MP2 in a quadruple-zeta one, in the DFT code, 3 runs (1 to 13 atoms): 5 to 353 s each on 8 vCPUs (AMD EPYC, Intel Xeon)."]}